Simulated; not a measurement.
{"formula": "MgCd2Se3", "space_group": "Imm2", "property": "large polarons", "method": {"name": "r²SCAN+rVV10, by Fröhlich's model and Feynman's solution of it, from the band masses, the Born charges and the vibrations at Γ, with the response to a field in r²SCAN", "program": "dft", "known_error": "In our tests on six simple semiconductors and halides, the electrons' coupling lay within 20% of the value that follows from measurements in five (listed by Devreese, arXiv:cond-mat/0004497) and was half of it in CuCl (whose measured phonon we took from memory), and holes, edges of d or f bands and compounds of Pb, Bi or Po weren't tested."}, "notes": ["Spin–orbit coupling is left out. Where an edge is made of the levels of Se, other than s levels, it can change that carrier's mass severalfold, and the other values change with the mass.", "Masses are in electron masses, at the polar phonons' energy from each band edge, and α is the Fröhlich coupling. The model leaves out short-range forces, which can trap a carrier whatever its α.", "The remaining notes are on the crystal's structure and ground state.", "The gap in r²SCAN+rVV10 is typically 20 to 30% too narrow, by our tests."], "structure": {"cell": {"a": 4.277, "b": 12.811, "c": 6.036}, "sites": [["Mg", "2a", 0, 0, 0], ["Cd", "4d", 0, 0.3343, 0.0033], ["Se", "2b", 0, 0.5, 0.2653], ["Se", "4d", 0, 0.1627, 0.2462]], "relaxed_in": "r²SCAN+rVV10", "starting_structure": "a calculated one from the Alexandria database"}, "values": {"electron_frohlich_coupling": 0.541, "electron_polaron_binding_meV": 15, "electron_polaron_mass_m_e": 0.16, "hole_frohlich_coupling": 1.21, "hole_polaron_binding_meV": 35, "hole_polaron_mass_m_e": 0.9, "mean_longitudinal_polar_phonon_meV": 28}, "ground_state": {"method": "r²SCAN+rVV10", "program": "dft", "energy_above_hull_meV_per_atom": 9, "magnetic_order": "none"}, "notes_on_the_results": {"notes": ["ε∞ is 5.54 and ε₀ is 8.52, and 1/ε∞ − 1/ε₀, as a mean over directions, is 0.0632. The longitudinal polar modes that screen most lie between 22 and 38 meV.", "Electrons, at Γ: the conductivity mass is 0.15, and α uses ⟨√m⟩² = 0.15. Summed over the polar modes, α is 0.54, and with a mean phonon of 28 meV the length √(ħ/2mω) is 30.5 Å. The polaron is bound by 15.3 meV, and its mass is 0.16.", "Holes, at Γ: the conductivity mass is 0.66, and α uses ⟨√m⟩² = 0.74, over 2 bands. Summed over the polar modes, α is 1.21, and with a mean phonon of 28 meV the length √(ħ/2mω) is 13.6 Å. The polaron is bound by 34.6 meV, and its mass is 0.90. With the band's anisotropy, the coupling adds to the polaron's mass, to first order, as α = 1.71 would in a round band. By direction and band, the masses run from about 0.13 to 5.6 or more, so one mass stands for them only roughly.", "Each band within 0.12 eV of an edge is calculated out to 0.4 Å⁻¹ from it, and interpolated smoothly between the calculated directions. The conductivity mass is from the carriers' mean squared speed in those bands, by Boltzmann's weights. Their kT is set to two fifths of the phonons' energy, so that a parabolic band's current would be carried at that energy.", "For the coupling and the range of masses, a band is taken as a parabola in each direction, which understates α and the polaron's mass where it flattens further out. Where it doesn't reach the phonons' energy, the parabola is fitted where it comes nearest to that, and is rough. In the coupling, a split-off band counts by its Boltzmann factor at 300 K, or is left out if it's over 0.04 eV away and flat in some direction. A polaron's mass is the conductivity mass times the factor that Feynman's whole solution gives for the ellipsoid that best fits its band."]}, "run_times": {"this_property": ["r²SCAN+rVV10 finite-difference Γ-point phonons with their ground state (6 atoms, 120 k-points): 2.8 min on 16 vCPUs (Intel Xeon).", "r²SCAN DFPT permittivity and Born charges with their ground state (6 atoms, 120 k-points, 480-point k-mesh for the field's response in a reduced basis): 2.0 min on 16 vCPUs (AMD EPYC).", "r²SCAN+rVV10 single point with band energies, 2 runs (6 atoms, 72 k-points): 32 s (bands at 56 k-points) and 42 s (bands at 169 k-points) on 4 vCPUs (Intel Xeon).", "Together these used 81 vCPU-minutes."]}}